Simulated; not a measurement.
{"formula": "Ti2Co3Si", "space_group": "P6_3/mmc", "property": "surface energy and work function", "of": {"face": "(0 0 0 1)", "terminations": ["Ti, with Si at 0.45 Å beneath it as cut", "3 Co, with Ti at 1.38 Å beneath it as cut"]}, "method": {"name": "r²SCAN on a slab", "program": "dft", "known_error": "In our r²SCAN tests on four faces of Fe and Ni, work functions were 0.25 to 1.0 eV too low, and Fe's mean surface energy matched measurement; other magnets' are untested."}, "notes": ["The slab was started in the crystal's magnetic order, and no other was tried at the face.", "The surface stress is rough: in our test on one face of a metal, it went from 0.8 to 1.9 N/m with the mesh and the thickness.", "The cut breaks 45.4 Ti–Co (2.64 to 2.76 Å), 15.1 Co–Si (2.31 Å) and 5.0 Ti–Ti (2.76 Å) bonds per nm², for the two new faces together.", "The slab's two sides differ, so its energy and stress are their means, and any pair of numbers is in the order of the terminations.", "The slab is bare and stoichiometric. A learned potential (PET-OMat) chose its cut and starting positions, from which r²SCAN relaxed it, with its middle held. A reconstruction may have been missed, and no other thickness was tried.", "The remaining notes are on the crystal's structure and ground state.", "r²SCAN puts the magnetic metals Cr, Fe and Co too low in energy beside many of their compounds, so one that has been made can seem unstable, most of all where that element is among its competing phases."], "caution": "Some of these results are doubtful; see the notes after them.", "values": {"mean_surface_energy_J_per_m2": 2.39, "work_function_eV": [3.98, 4.99], "mean_tensile_surface_stress_averaged_over_directions_N_per_m": 2.2, "outer_atoms_move_out_from_slab_middle_A": [{"Ti": -0.23}, {"Co": -0.02}]}, "structure": {"cell": {"a": 4.785, "c": 7.295}, "sites": [["Ti", "4f", "1/3", "2/3", 0.061], ["Co", "6h", 0.8291, 0.6582, 0.25], ["Si", "2a", 0, 0, 0]], "relaxed_in": "r²SCAN", "starting_structure": "a calculated one from the Open Quantum Materials Database", "slab": {"atoms": 24, "thickness_A": 14.6, "surface_cell": {"a": 4.78, "b": 4.78, "gamma": 120.0}}}, "ground_state": {"method": "r²SCAN", "program": "dft", "energy_above_hull_meV_per_atom": 94, "magnetic_order": "ferromagnetic", "kind_of_order_is_decided_in_this_method": false}, "notes_on_the_results": {"notes": ["Those differ slightly, which adds to the error of any difference between the runs, and can by itself fail a check.", "The remaining notes are on the crystal's structure and ground state.", "The magnetic order is undecided, since the lowest states are too close to rank with confidence. DFT often gives a metal weak moments that the real one lacks, so this one's may not be real."]}, "run_times": {"this_property": ["The learned potential PET-OMat, first guess at the structure, which DFT may not use (12 atoms): 10 s on 4 vCPUs (Intel Xeon).", "The learned potential PET-OMat, screening and relaxations of candidate slabs, 3 runs (at most 96 atoms): from 83 s (1 face) to 2.2 min (12 faces) on 16 vCPUs (AMD EPYC), summing to 5.4 min.", "r²SCAN relaxation in a fixed cell, 2 runs (spin-polarised, cell with vacuum): 65 s (24 atoms, 64 k-points, 6 steps) and 10 min (48 atoms, 32 k-points, 7 steps) on 16 vCPUs (Intel Xeon).", "r²SCAN single point, 9 runs (spin-polarised): from 36 s (12 atoms, 1,296 k-points) to 5.0 min (48 atoms, 60 k-points, cell with vacuum) on 16 vCPUs (Intel Xeon), summing to 23 min.", "r²SCAN relaxation in a fixed cell (36 atoms, 40 k-points, spin-polarised, cell with vacuum, 8 steps): 25 min on 16 vCPUs (Intel Xeon).", "Together these used 17 vCPU-hours.", "These runs were for 3 cuts of its faces together."]}}